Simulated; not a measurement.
{"formula": "AgTaS3", "space_group": "Cmcm", "property": "pair of antisites", "of": {"defect": "Ag and Ta on each other's sites", "charge": 0}, "method": {"name": "r²SCAN supercell, relaxed in a fixed cell", "program": "dft", "known_error": "It wasn't checked against measurement; in our tests larger cells changed it by up to 0.52 eV, and may change it by more where the two atoms aren't neighbours or leave their sites."}, "notes": ["Two nearby atoms of unlike elements, from among Ag and Ta, were exchanged in a supercell of 60 atoms that repeats every 10.2 Å, and all atoms were relaxed in the fixed cell.", "The values leave out spin–orbit coupling.", "The remaining notes are on the crystal's structure and ground state.", "A real form can lie above another if it is made at high pressure or temperature. DFT can also misrank two forms, as r²SCAN puts rutile above anatase, and hcp Co above bcc.", "r²SCAN puts Cu's and Ag's filled d levels too high, so such a compound's gap is typically 0.6 to 1.1 eV too narrow, and can close."], "caution": "The crystal's structure or ground state is in some doubt; see the notes after the results.", "structure": {"cell": {"a": 3.387, "b": 14.137, "c": 7.781}, "sites": [["Ag", "4a", 0, 0, 0], ["Ta", "4c", 0, 0.2627, 0.25], ["S", "4c", 0, 0.8962, 0.25], ["S", "8f", 0, 0.3266, 0.5707]], "relaxed_in": "r²SCAN", "starting_structure": "a calculated one from the Materials Project"}, "values": {"energy_to_exchange_two_nearby_atoms_eV": 5.18}, "ground_state": {"method": "r²SCAN", "program": "dft", "energy_above_hull_meV_per_atom": 11, "magnetic_order": "none"}, "notes_on_the_results": {"notes": ["The cheapest pair is Ag–Ta (4.19 Å), whose exchange takes 5.18 eV.", "The mean distance to the atoms that were nearest to each site goes from 2.44 to 2.46 Å with Ta on Ag's site (2 S) and from 2.56 to 2.79 Å with Ag on Ta's site (8 S, which end at 2.58 to 3.19 Å). Those atoms are each site's nearest before the swap, and needn't be so afterwards. The distances that shorten by 0.4 Å or more, to under 3.6 Å, are 2 S–Ta from 3.03 to 2.24 Å, 3 Ag–Ag from 3.39 to 2.92 Å, 1 Ag–S from 3.03 to 2.52 Å, 1 Ag–S from 4.17 to 2.81 Å and 2 Ag–S from 4.17 to 3.56 Å. In all, 2 Ag and 2 S move by 0.7 to 1.3 Å.", "A learned potential (PET-OMat) gave DFT its first guesses. It also pushed the atoms around this pair to look for other minima, and the lowest that it reached in that way led DFT to the form that counts. Also relaxed: Ag–Ta (4.23 Å) from its first guess, 0.03 eV higher; Ag–Ta (4.19 Å) from its first guess, 0.03 eV higher; Ag–Ta (4.23 Å) from a pushed guess, 0.63 eV higher. Part of that comparison is only on the relaxation's coarser k-points.", "The remaining notes are on the crystal's structure and ground state.", "The crystal's relaxation began in space group Cmc2_1 with 10 atoms in the primitive cell, and ended within 0.03 Å of the higher symmetry of space group Cmcm.", "The crystal lies 11 meV per atom above another structure of this formula, one from our own calculations in space group P-1."]}, "run_times": {"this_property": ["The learned potential PET-OMat, relaxations of a supercell with an antisite pair (60 atoms, 2 defect positions): 54 s on 16 vCPUs (AMD EPYC).", "r²SCAN relaxation in a fixed cell, 5 runs (60 atoms, 3×3×3 k-mesh): from 2.2 min (7 steps) to 3.6 min (11 steps) on 16 vCPUs (Intel Xeon), summing to 13 min.", "r²SCAN single point, 12 runs: from 48 s (10 atoms, 864 k-points) to 9.0 min (60 atoms, 144 k-points) on 16 vCPUs, summing to 39 min.", "r²SCAN single point (10 atoms, 162 k-points): 32 s on 4 vCPUs (Intel Xeon).", "Together these used 14 vCPU-hours.", "Its runs, timed or not, include those on the perfect crystal."]}}